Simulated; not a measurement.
{"formula": "Tl2MgCr3F12", "space_group": "R-3m", "property": "band gap", "method": {"name": "HSE06, without phonons or spin–orbit coupling", "program": "dft", "known_error": "In our tests HSE06 and r²SCAN disagreed on which magnets are half-metals, as on Co₂MnSi and Co₂FeSi, and we have no test of one spin's gap against measurement."}, "notes": ["HSE06 exaggerates a metal's splitting of the spins, and can make a half-metal of one that really has no such gap, or no moments.", "The calculation keeps the crystal's symmetry, so it could miss a gap that needs orbitals or charges to order, or atoms to pair.", "The remaining notes are on the crystal's structure and ground state.", "r²SCAN+U can choose the wrong magnetic order, or give one to a crystal that really has none."], "caution": "The crystal's structure or ground state is in some doubt; see the notes after the results.", "structure": {"cell": {"a": 7.395, "c": 17.624}, "sites": [["Tl", "6c", 0, 0, 0.3382], ["Mg", "3a", 0, 0, 0], ["Cr", "9d", 0.5, 0, 0.5], ["F", "18h", 0.1239, 0.8761, 0.1935], ["F", "18h", 0.1285, 0.8715, 0.9385]], "relaxed_in": "r²SCAN+U (U = 1 eV on Cr)", "starting_structure": "a calculated one from the Alexandria database"}, "values": {"band_gap_eV": 0.0, "gap_of_one_spin_eV": 6.9, "sizes_of_the_largest_moments_within_atomic_spheres_μB": {"Cr": 2.69}}, "ground_state": {"method": "r²SCAN+U", "program": "dft", "energy_above_hull_meV_per_atom": 9, "band_gap_eV": 0.0, "band_gap_with_spin_orbit_eV": 0.0, "magnetic_order": "ferromagnetic", "kind_of_order_is_decided_in_this_method": false}, "notes_on_the_results": {"notes": ["It is a half-metal in HSE06: the minority spin has a gap of 6.90 eV, with the Fermi level about 5.5 eV above the gap's lower edge.", "In r²SCAN+U it is a half-metal too.", "The remaining notes are on the crystal's structure and ground state.", "The lowest calculated mixture of competing phases rests on the fitted energy of Cr, with which that metal's compounds are usually off by 0.1 eV for each of its atoms, and seldom by over 0.3. Alloys and other metal-rich compounds of Cr are left out in r²SCAN+U, and one of them might lower the mixture.", "The magnetic order is undecided, since the lowest states are too close to rank with confidence.", "The ground state's Fermi level lies about 0.2 eV above a gap of about 2.2 eV, with 1 electron between them for every 18 atoms.", "The crystal comes out as a metal with its U, which suits insulators: a U favours moments, and an order of charges or orbitals that would open a gap can be missed."]}, "run_times": {"this_property": ["HSE06 single point with band energies (18 atoms, 4×4×4 k-mesh, bands at 4 k-points, spin-polarised): 2.4 min on 16 vCPUs (Intel Xeon).", "HSE06 single point with band energies (18 atoms, 4×4×4 k-mesh, bands at 4 k-points, spin-polarised): 93 s on 32 vCPUs (Intel Xeon).", "PBEsol+U single point, 2 runs (18 atoms, 2×2×2 k-mesh, spin-polarised): 10 to 14 s each on 4 vCPUs (Intel Xeon).", "PBEsol+U search for the lowest filling of the orbitals (18 atoms, 2×2×2 k-mesh, spin-polarised, light settings): 57 s on 4 vCPUs (Intel Xeon).", "Together these used 93 vCPU-minutes."]}}